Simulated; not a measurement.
{"formula": "La12Co6Sn", "space_group": "Im-3", "property": "magnetic ground state among collinear orders", "method": {"name": "r²SCAN", "program": "dft", "known_error": "On metals of V to Ni other than oxides and halides in our tests, it told rightly whether a magnet has a net moment or is an antiferromagnet in 82 of 96, made strong magnets' net moments 14% too large on average, and gave moments to 13 of 22 that have no magnetic order. Its competing phases and elements may have used any of our builds. Put on one zero, their energies agreed within 0.13 meV per atom in nine of ten, but about one magnetic run in fifty ended in another state."}, "notes": ["The moments are spins alone, and a site's is that within a sphere whose radius is about 0.4 of its atom's shortest bond.", "The values with spin–orbit coupling rest on a further run, with no atom moved and the spins started along c. All the others leave it out.", "Moments that are too large can reverse the polarisation's sign, as they do in iron.", "r²SCAN puts the magnetic metals Cr, Fe and Co too low in energy beside many of their compounds, so one that has been made can seem unstable, most of all where that element is among its competing phases.", "In our tests r²SCAN made most magnetic metals' net moments too large, a few by over half. A weak moment can be several times too large, and even a large one may not be real."], "caution": "Some of these results are doubtful; see the notes after them.", "values": {"magnetic_order": "ferrimagnetic", "kind_of_order_is_decided_in_this_method": false, "net_moment_μB_per_formula_unit": 0.55, "magnetisation_T": 0.012, "site_moments_μB": {"La": [0.0, -0.08], "Co": [0.91, 0.83, -0.94]}, "spin_polarisation_at_fermi_level_percent": -1, "with_spin_orbit": {"sizes_of_spin_moments_μB": {"Co": 0.9}, "net_spin_moment_μB_per_formula_unit": 0.63}, "without_it_on_the_same_k_points": {"sizes_of_spin_moments_μB": {"Co": 0.91}, "net_spin_moment_μB_per_formula_unit": 0.63}, "list_of_orders": [{"order": "the ground state's order (spins opposed in 2/3 of the Co–Co pairs at 4.12 Å and 2/3 at 6.56 Å)", "energy_meV_per_magnetic_atom": -16.8}, {"order": "spins opposed in 1/3 of the Co–Co pairs at 4.12 Å and 2/3 at 6.56 Å", "energy_meV_per_magnetic_atom": -13.0}, {"order": "spins opposed in all of the Co–Co pairs at 4.12 Å and half at 6.56 Å (0.9 μB on only 2/3 of the Co)", "energy_meV_per_magnetic_atom": -4.5}, {"order": "spins opposed in all of the Co–Co pairs at 4.12 Å and all at 6.56 Å (0.9 μB on only 2/3 of the Co)", "energy_meV_per_magnetic_atom": -4.4}, {"order": "parallel spins", "energy_meV_per_magnetic_atom": 0}]}, "structure": {"cell": {"a": 10.196}, "sites": [["La", "24g", 0, 0.1913, 0.3103], ["Co", "12e", 0.1111, 0, 0.5], ["Sn", "2a", 0, 0, 0]], "relaxed_in": "r²SCAN", "starting_structure": "a calculated one from the Alexandria database"}, "ground_state": {"method": "r²SCAN", "program": "dft", "energy_above_hull_meV_per_atom": 59}, "notes_on_the_results": {"notes": ["By their coarse meshes of k-points, the list's energies can be several meV off.", "The polarisation is averaged over about 0.1 eV, and is negative since it favours the minority spin.", "The magnetic order is undecided, since the lowest states are too close to rank with confidence. One of them has opposed spins and no net moment, and the values are for another. Spins are parallel out to 2.27 Å, and opposed in 2/3 of the Co–Co pairs at 4.12 Å.", "This is the lowest state found from 11 collinear starts. The list's distances and energies, per Co, are from rougher runs with fewer k-points, on the structure relaxed from parallel spins. With the full k-points, and relaxed only where that promised a gain, this state lies 16.6 meV per Co below parallel spins. Relaxing this order promised next to no gain, so its structure is the one to which the parallel start relaxed. The list leaves out further states, from −2.7 up.", "By our own fit to the orders' energies, the couplings compete. So a non-collinear order, which this search leaves out, is likely to be lower."]}}